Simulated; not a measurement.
{"material": "amorphous In₅₉Sn₂₃Si₁₈ oxide", "family": "amorphous oxide semiconductors", "design": {"base": "In", "second": "Sn", "second_percent": 23, "third": "Si", "third_percent": 18, "fourth": null, "fourth_percent": 0}, "nominal_atomic_percent": {"In": 21.81, "O": 63.03, "Si": 6.65, "Sn": 8.5}, "method": "One cell of this glass, which learned potentials quenched from the melt and DFT then relaxed. One cell's values scatter about the glass's. Springs kept the hot anions from pairing. So fast a quench leaves more disorder than a real glass has, and the composition may really crystallise or unmix. VASP then calculated the cells in r²SCAN+rVV10 at one k-point, without spin. A cell counts as relaxed if no force is over 0.15 eV/Å. A learned potential proposes how the ions follow a strain or a field, and directions in which it slides are pinned. That can leave one cell's modulus a fifth too high. The moduli are Voigt's averages, an upper bound. Neighbours are counted within 1.32 times the cation's usual distance to its three nearest anions, and their means are over the cations. The mean bond length averages each kind of bond's median. The formation energy is from the elements' crystals and molecules, whose runs had their own cutoff and k-meshes, with no correction. The electrons' responses are plain r²SCAN's. ε∞ is from our DFT code, by perturbation theory on a 3×3×3 mesh, with the cells as VASP had relaxed them. The ions' part of κ is VASP's, with Born charges from a finite field at one k-point. The spectrum is VASP's, of independent electrons on a 3×3×3 mesh, with the empty bands raised by HSE06's shift. Tauc's line is fitted where α is 30,000 to 200,000 per cm, and no gap is given where it ends well below the cells' lowest transitions. The index is at 633 nm, from our DFT code's ε∞, with that spectrum's dispersion.", "check_against_measurements": {"summary": "Against measurements on dense films and bulk glasses of oxides and oxynitrides, this method's mean error, and its root-mean-square error in a change, were: density 1% low and 5% (45 cases); Young's modulus 18% low and 21% (29 cases); index 1% high and 3% (34 cases); dielectric constant κ 3% low and 37% (76 cases); Tauc gap 13% low and 23% (31 cases, and 1 with no value). Over amorphous materials of all sorts, they were 1% high and 2% for 50 bond lengths, and 1% high and 13% for 53 coordination numbers. No formation energy or thermal conductivity was compared. Those cases had ε∞ from VASP's finite field at one k-point, so the index and κ with our DFT code's ε∞ haven't been compared with measurements.", "properties": {"density": {"bar": "met", "least_change_taken_as_resolved": "12%"}, "Young's modulus": {"bar": "missed, with an error in a change of 21% (23% among films), against a bar of 11% and 64% for predicting no change", "least_change_taken_as_resolved": "26%"}, "refractive index": {"bar": "missed, with an error in a change of 4.1% among films, against a bar of 3.5% and 19% for predicting no change", "least_change_taken_as_resolved": "7%"}, "dielectric constant κ": {"bar": "missed, with an error in a change of 37% (45% among films), against a bar of 15% and 90% for predicting no change", "least_change_taken_as_resolved": "57%"}, "mean bond length": {"bar": "missed, with an error in a change of 2.7% among films, against a bar of 2% and 22% for predicting no change", "least_change_taken_as_resolved": "4%"}, "mean coordination number": {"bar": "missed, with an error in a change of 13% (15% among films), against a bar of 10% and 69% for predicting no change", "least_change_taken_as_resolved": "17%"}}}, "atoms_in_the_cell": {"In": 22, "O": 63, "Si": 6, "Sn": 9}, "density_g_per_cm3": 6.041, "youngs_modulus_gpa": 107.775, "mean_coordination": 5.405, "mean_bond_length_angstrom": 2.068, "formation_energy_ev_per_atom": -1.976, "static_dielectric_constant": 11.919, "refractive_index": 2.033, "bulk_modulus_gpa": 97.446, "shear_modulus_gpa": 40.958, "electronic_dielectric_constant": 3.955, "hse06_gap_between_levels_at_gamma_ev": 2.439, "failures": [], "structure_from_the_learned_potential": {"cubic_cell_side_angstrom": 10.988, "positions_angstrom": {"In": [[4.874, 9.39, 10.467], [3.854, 7.76, 4.633], [2.669, 6.931, 9.09], [1.452, 10.655, 4.963], [10.009, 1.375, 9.756], [10.751, 10.546, 1.649], [0.024, 7.654, 2.945], [1.321, 2.17, 2.048], [6.67, 5.459, 3.362], [8.279, 2.453, 3.231], [10.521, 4.551, 5.039], [10.251, 4.634, 1.77], [8.119, 10.171, 3.762], [10.504, 6.032, 8.823], [7.342, 0.056, 0.433], [9.122, 1.144, 6.629], [2.502, 5.283, 2.678], [4.542, 2.155, 0.023], [3.79, 1.787, 6.829], [6.229, 0.232, 6.113], [0.433, 9.698, 8.451], [7.761, 3.682, 10.75]], "O": [[3.098, 5.842, 4.737], [5.449, 7.523, 3.343], [9.598, 9.211, 2.632], [1.427, 5.293, 9.288], [3.568, 5.594, 7.314], [9.423, 4.96, 10.47], [2.014, 9.765, 6.946], [4.599, 1.09, 4.779], [10.34, 3.088, 3.231], [1.215, 4.18, 1.091], [10.106, 6.654, 1.347], [6.662, 4.641, 7.717], [10.272, 2.804, 6.132], [6.416, 3.445, 3.852], [0.462, 5.624, 3.451], [2.744, 3.265, 3.18], [1.933, 1.448, 5.937], [5.416, 0.365, 10.648], [9.724, 10.194, 9.727], [2.638, 2.65, 8.352], [7.792, 10.586, 7.363], [7.043, 9.325, 10.187], [1.442, 4.353, 6.238], [1.036, 8.839, 1.292], [8.573, 5.427, 4.423], [3.818, 4.204, 10.658], [4.205, 8.139, 6.71], [5.446, 7.728, 0.664], [8.12, 4.122, 1.844], [4.864, 1.455, 2.184], [0.14, 3.057, 9.165], [9.924, 8.752, 7.254], [6.789, 5.559, 10.829], [7.545, 7.198, 2.044], [0.839, 7.76, 8.87], [3.991, 3.603, 5.643], [9.063, 7.465, 9.579], [3.655, 9.552, 1.409], [1.154, 0.358, 3.034], [10.177, 10.592, 5.343], [8.704, 8.323, 5.06], [2.518, 7.433, 2.797], [4.74, 5.143, 2.141], [10.975, 1.258, 0.626], [8.342, 0.601, 2.221], [6.142, 9.941, 4.481], [7.19, 7.556, 7.579], [3.288, 9.72, 4.26], [10.907, 0.735, 7.889], [6.167, 6.247, 5.533], [8.308, 1.735, 10.8], [6.345, 9.717, 1.998], [5.831, 2.09, 7.135], [9.812, 5.798, 6.831], [4.763, 6.738, 9.309], [8.232, 2.491, 8.111], [2.511, 1.932, 0.186], [6.081, 2.982, 9.658], [0.436, 8.439, 4.902], [7.895, 1.099, 4.905], [2.947, 7.136, 0.295], [3.398, 9.118, 9.04], [4.483, 10.765, 7.278]], "Si": [[2.982, 4.834, 6.001], [6.706, 3.049, 8.115], [10.083, 8.988, 5.654], [3.543, 9.463, 7.434], [6.18, 8.092, 2.049], [2.565, 8.313, 1.406]], "Sn": [[4.565, 2.811, 3.778], [8.134, 6.567, 6.03], [1.891, 3.573, 10.148], [8.444, 6.66, 0.267], [4.692, 10.647, 3.161], [4.817, 5.847, 0.204], [8.279, 9.083, 8.617], [5.495, 6.287, 7.478], [0.886, 2.543, 7.287]]}}, "structure_relaxed_by_dft": {"cubic_cell_side_angstrom": 10.946, "positions_angstrom": {"In": [[4.861, 9.316, 10.413], [3.799, 7.755, 4.625], [2.669, 6.913, 9.034], [1.431, 10.625, 4.918], [9.9, 1.433, 9.694], [10.659, 10.495, 1.534], [0.053, 7.643, 2.931], [1.276, 2.152, 2.039], [6.661, 5.433, 3.359], [8.26, 2.432, 3.223], [10.499, 4.527, 5.015], [10.206, 4.63, 1.75], [8.136, 10.121, 3.777], [10.487, 5.989, 8.813], [7.325, 0.028, 0.43], [9.097, 1.121, 6.598], [2.478, 5.263, 2.652], [4.52, 2.099, 10.929], [3.791, 1.798, 6.783], [6.211, 0.214, 6.097], [0.454, 9.682, 8.486], [7.698, 3.692, 10.744]], "O": [[3.061, 5.838, 4.713], [5.393, 7.489, 3.352], [9.566, 9.159, 2.603], [1.453, 5.273, 9.248], [3.577, 5.567, 7.295], [9.382, 4.934, 10.46], [1.977, 9.739, 6.913], [4.594, 1.097, 4.726], [10.312, 3.068, 3.203], [1.213, 4.179, 1.073], [10.069, 6.657, 1.342], [6.691, 4.637, 7.702], [10.233, 2.78, 6.092], [6.409, 3.424, 3.859], [0.459, 5.603, 3.435], [2.709, 3.236, 3.167], [1.928, 1.449, 5.902], [5.42, 0.33, 10.54], [9.661, 10.18, 9.759], [2.641, 2.614, 8.333], [7.757, 10.544, 7.372], [7.042, 9.209, 10.197], [1.439, 4.34, 6.23], [1.017, 8.83, 1.193], [8.566, 5.388, 4.41], [3.817, 4.171, 10.608], [4.176, 8.115, 6.695], [5.403, 7.682, 0.689], [8.068, 4.127, 1.87], [4.878, 1.459, 2.136], [0.129, 3.085, 9.108], [9.909, 8.75, 7.267], [6.755, 5.563, 10.792], [7.505, 7.165, 2.063], [0.839, 7.738, 8.861], [3.985, 3.6, 5.6], [9.056, 7.427, 9.537], [3.643, 9.525, 1.387], [1.075, 0.326, 2.991], [10.117, 10.533, 5.313], [8.696, 8.258, 5.062], [2.449, 7.433, 2.772], [4.709, 5.097, 2.152], [10.893, 1.302, 0.591], [8.319, 0.58, 2.219], [6.143, 9.881, 4.47], [7.174, 7.536, 7.556], [3.266, 9.711, 4.223], [10.867, 0.73, 7.879], [6.156, 6.196, 5.517], [8.226, 1.75, 10.798], [6.306, 9.683, 1.986], [5.844, 2.09, 7.089], [9.802, 5.772, 6.818], [4.768, 6.753, 9.277], [8.237, 2.455, 8.115], [2.493, 1.898, 0.188], [6.048, 2.98, 9.611], [0.468, 8.39, 4.906], [7.859, 1.094, 4.893], [2.935, 7.092, 0.286], [3.351, 9.117, 9.013], [4.454, 10.737, 7.234]], "Si": [[2.975, 4.825, 5.975], [6.71, 3.036, 8.088], [10.071, 8.929, 5.662], [3.504, 9.443, 7.403], [6.14, 8.059, 2.067], [2.537, 8.301, 1.366]], "Sn": [[4.555, 2.823, 3.717], [8.119, 6.514, 6.022], [1.887, 3.548, 10.111], [8.406, 6.67, 0.274], [4.698, 10.61, 3.142], [4.783, 5.818, 0.207], [8.259, 9.04, 8.605], [5.497, 6.267, 7.462], [0.886, 2.53, 7.259]]}}, "run_times": ["r²SCAN response to a field in our DFT code, 4 runs (100 to 103 atoms): 27 to 34 s each on one H100."]}